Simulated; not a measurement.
{"formula": "La3Sb3N", "space_group": "C2/m", "property": "relaxed structure and formation energy", "method": {"name": "r²SCAN+rVV10", "program": "dft"}, "notes": ["A learned potential took the relaxation's first steps, and DFT finished it. No distortion of lower symmetry was looked for, except any that an order of spins or orbitals brings, so the crystal may be unstable against one.", "The values with spin–orbit coupling rest on a further run, with no atom moved. All the others leave it out.", "The hull is built from a list of measured and predicted phases of these elements, in the same method. Most of those were relaxed by a learned potential and then loosely by DFT, which in a few left the potential's cell as it was.", "The states at the Fermi level are averaged over about 0.1 eV.", "A label such as La1 counts that element's sites, in the structure's order.", "The formation energy is relative to double hcp La, rhombohedral Sb and N₂ molecules.", "Our list of phases has no other structure of this formula, so none was compared."], "values": {"formation_energy_eV_per_atom": -1.323, "energy_above_hull_meV_per_atom": 43, "cohesive_energy_eV_per_atom": 5.02, "band_gap_eV": 0.0, "states_at_fermi_level_per_eV_per_atom": 0.29, "unenhanced_sommerfeld_coefficient_mJ_per_K2_per_mol_of_atoms": 0.69, "density_g_per_cm3": 6.49, "volume_Å3_per_atom": 29.09, "magnetic_order": "none", "formation_energy_with_spin_orbit_eV_per_atom": -1.326, "band_gap_with_spin_orbit_eV": 0.0, "states_at_fermi_level_with_spin_orbit_per_eV_per_atom": 0.3, "dimensions_of_bonding": 3, "is_polar": false, "nearest_neighbours_Å": {"La–N": 2.29, "Sb–Sb": 2.82, "La–Sb": 3.25}, "neighbours": {"La1": "2 N at 2.34 and 2.46 Å (83° apart), 7 Sb at 3.54 to 3.88 Å and 5 La (1 at 3.59, 2 at 3.82 and 2 at 3.94 Å)", "La2": "1 N at 2.29 Å, 6 Sb at 3.25 to 3.50 Å and 3 La (1 at 3.80, 1 at 3.82 and 1 at 3.94 Å)", "Sb1": "3 Sb (1 at 2.85 and 2 at 3.28 Å) and 6 La (2 at 3.45, 2 at 3.46 and 2 at 3.66 Å)", "Sb2": "8 La at 3.25 to 3.88 Å", "Sb3": "3 Sb (1 at 2.82 and 2 at 3.28 Å) and 5 La (2 at 3.38, 2 at 3.50 and 1 at 3.54 Å)", "N": "4 La (2 at 2.29, 1 at 2.34 and 1 at 2.46 Å) [NLa₄ tetrahedron, angles 97 to 112°]"}, "lowest_mixture_of_other_formulas": [{"formula": "La2SbN", "space_group": "P4/nmm", "share_of_atoms": 0.571, "formation_energy_eV_per_atom": -1.608, "structure_is_by_analogy": true}, {"formula": "LaSb2", "space_group": "Cmce", "share_of_atoms": 0.429, "formation_energy_eV_per_atom": -1.043, "structure_is_from": "the Materials Project"}], "energy_above_that_mixture_meV_per_atom": 43}, "structure": {"cell": {"a": 8.188, "b": 11.411, "c": 8.93, "beta": 102.59}, "sites": [["La", "4i", 0.1519, 0, 0.3822], ["La", "8j", 0.2245, 0.3334, 0.2391], ["Sb", "4g", 0, 0.125, 0], ["Sb", "4h", 0, 0.3015, 0.5], ["Sb", "4i", 0.3701, 0, 0.0807], ["N", "4i", 0.153, 0, 0.6442]], "relaxed_in": "r²SCAN+rVV10", "before_relaxation": {"source": "a calculated one from the Alexandria database", "space_group": "C2/m", "cell": {"a": 8.207, "b": 11.5, "c": 8.986, "beta": 102.72}, "sites": [["La", "4i", 0.1507, 0, 0.3819], ["La", "8j", 0.2247, 0.3343, 0.24], ["Sb", "4g", 0, 0.1275, 0], ["Sb", "4h", 0, 0.3018, 0.5], ["Sb", "4i", 0.3659, 0, 0.0792], ["N", "4i", 0.153, 0, 0.6433]]}}, "notes_on_the_results": {"notes": ["No lower state came from starting with parallel spins.", "Its electrons could fill whole bands, but these overlap the next by at least 0.79 eV."], "on_the_method": {"known_error": "On compounds with a large volume per atom in our tests, it missed measured formation enthalpies by 0.06 eV per atom and volumes by 1.7% on average. Its competing phases and elements may have used any of our builds. Put on one zero, their energies agreed within 0.13 meV per atom in nine of ten, but about one magnetic run in fifty ended in another state."}}, "run_times": {"relaxation_and_ground_state": ["The learned potential PET-MAD, first guess at the structure, which DFT may not use (14 atoms): 14 s on 4 vCPUs (Intel Xeon).", "r²SCAN+rVV10 single point, 3 runs (14 atoms): from 24 s (84 k-points, light settings) to 30 s (24 k-points, spin-polarised) on 4 vCPUs (Intel Xeon 6975P-C), summing to 83 s.", "r²SCAN+rVV10 single point, 2 runs (14 atoms): 12 s (84 k-points, spin-polarised, light settings) and 16 s (245 k-points) on 16 vCPUs (AMD EPYC).", "r²SCAN+rVV10 relaxation (14 atoms, 100 k-points, 9 steps): 41 s on 16 vCPUs (Intel Xeon).", "r²SCAN+rVV10 relaxation (14 atoms, 245 k-points, 7 steps): 5 s on one H100 GPU.", "r²SCAN+rVV10 single point with band energies (14 atoms, 120 k-points, bands at 152 k-points): 3 s on one H100 GPU.", "r²SCAN+rVV10 single point with band energies (14 atoms, 120 k-points, bands at 26 k-points): 11 s on 16 vCPUs (AMD EPYC).", "r²SCAN+rVV10 single point with band energies (14 atoms, 120 k-points, bands at 11 k-points): 31 s on 4 vCPUs (Intel Xeon 6975P-C).", "r²SCAN+rVV10 single point with density of states (14 atoms, 48 k-points, 384-point k-mesh for the density of states): 11 s on 16 vCPUs (AMD EPYC).", "r²SCAN+rVV10+SOC single point with density of states (14 atoms, 48 k-points, 384-point k-mesh for the density of states): 74 s on 16 vCPUs (AMD EPYC).", "Together these used 53 vCPU-minutes and 9 s of an H100."]}}